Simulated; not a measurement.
{"formula": "Rb3PuBr7", "space_group": "Cm", "property": "refractive index and optical absorption", "method": {"name": "r²SCAN+rVV10 by independent particles, moved to HSE06's gap, without excitons, local fields, phonons or spin–orbit coupling", "program": "dft", "known_error": "We have no test on magnets, and in our tests on 54 other crystals with direct gaps over 1.2 eV, it missed the refractive index measured below the gap by 3% on average."}, "notes": ["Spin–orbit coupling, which is left out, splits a partly filled f shell, and may change the gap and this spectrum markedly.", "The onsets share the error of HSE06's gap. We have no test on such magnets, and in our tests on four magnetic dioxides of actinides HSE06 missed the measured gap by 0.3 eV on average.", "The remaining notes are on the crystal's structure and ground state.", "A partly filled 5f shell has several states in r²SCAN, and a calculation can end in one that is up to 0.1 eV per atom above the lowest, with another gap and another ranking of the magnetic orders.", "r²SCAN puts the filled 5f levels of plutonium too high and the empty ones too low, so the real gap may be much wider than r²SCAN's, as it was by 1.5 to 2 eV in our tests of three dioxides.", "r²SCAN+rVV10 can choose the wrong magnetic order, or give one to a crystal that really has none."], "caution": "Some of these results are doubtful; see the notes after them.", "values": {"refractive_index_at_long_wavelengths": 1.82, "electronic_permittivity": 3.3, "refractive_index_at_589_nm": 1.96, "refractive_index_at_589_nm_by_polarisation": {"at 42° from a": 1.86, "along b": 1.94, "at 22° from c": 2.07}, "birefringence_at_long_wavelengths": 0.055, "birefringence_at_589_nm": 0.208, "abbe_number": null, "onset_of_direct_absorption_at_1_per_μm_eV": 1.78, "onset_above_band_gap_eV": 0.01, "onset_of_direct_absorption_at_10_per_μm_eV": 2.91, "direct_absorption_at_589_nm_per_μm": 1.7, "efficiency_of_an_ideal_solar_cell_0.5_μm_thick_by_direct_absorption_percent": 23.9}, "structure": {"cell": {"a": 9.356, "b": 10.394, "c": 9.207, "beta": 109.39}, "sites": [["Rb", "2a", 0, 0, 0], ["Rb", "4b", 0.0791, 0.2637, 0.5426], ["Pu", "2a", 0.4972, 0, 0.0674], ["Br", "2a", 0.3687, 0, 0.3038], ["Br", "2a", 0.604, 0, 0.8213], ["Br", "2a", 0.892, 0, 0.6152], ["Br", "4b", 0.1962, 0.3158, 0.2293], ["Br", "4b", 0.2972, 0.1828, 0.904]], "relaxed_in": "r²SCAN+rVV10", "starting_structure": "a calculated one from the Alexandria database"}, "ground_state": {"method": "r²SCAN+rVV10", "program": "dft", "energy_above_hull_meV_per_atom": 57, "magnetic_order": "antiferromagnetic", "kind_of_order_is_decided_in_this_method": false}, "notes_on_the_results": {"notes": ["Every transition is moved up by 0.97 eV, which makes the least direct gap 1.78 eV, as in HSE06. That is also its band gap, to within 0.02 eV.", "The transition across r²SCAN+rVV10's least direct gap is forbidden or nearly so: its Kane energy 2|p|²/m is under 0.01 eV. No transition at that point up to 3.0 eV higher has a mean Kane energy of 1 eV.", "Some polarisation reaches 1 per μm at 1.78 eV, and at 2.08 eV all of them do, a spread of 0.30 eV. The first polarisation lies at 36° from c and the last at 17° from a, 76° apart. In between, the strongest absorption falls back to 1.2 per μm, at 2.08 eV.", "Up to 9 eV, the mean ε₂, smoothed by 0.1 eV, has 7 peaks, of which the lowest in energy and the most prominent are 0.84 at 2.4 eV, 1.1 at 2.9 eV, 2.1 at 6.0 eV and 2.7 at 7.6 eV.", "Light of 589 nm lies above the direct gap, so the index there is the real part of a complex one, which we haven't tested and which can change fast with the wavelength. The mean index rises by 0.0482 from 656 to 486 nm, for an Abbe number of 19.9, which doesn't count, since the crystal absorbs at or near those wavelengths.", "Sunlight (AM1.5G) offers 20.5 mA/cm² above the band gap of 1.77 eV, of which a film 500 nm thick on a mirror, with no reflection at its front, absorbs 17.7. With only the radiative loss of a perfect absorber with that gap, a film's efficiency would be 23.9%. That is as uncertain as the absorption near the edge.", "The shift exceeds the gap that it corrects, so the strength of the absorption near the edge is uncertain. Where that absorption is strong, the index is uncertain too, even at long wavelengths. In a magnet one shift for all transitions is crude, and those within an ion's own shell, which colour many such crystals, are missing. Its magnetic order, with its orbitals, has less symmetry than the given structure, and so adds to any difference between polarisations. Domains, or warmth, would average that part out. With Pu, spin–orbit coupling could lower the edge by anything from almost nothing to about 1.2 eV, and no value from this spectrum is corrected for that. If p, d or f levels of Pu form a band edge, spin–orbit coupling mixes them, which can brighten a weak or forbidden transition, though not one that parity forbids, and can shrink the spread between polarisations. r²SCAN+rVV10 misplaces the f levels of Pu, so the transitions from or to them are unreliable.", "The remaining notes are on the crystal's structure and ground state.", "The crystal's relaxation moved far from the starting structure.", "The ground state's moments on plutonium are the spins alone, without the orbital moments that spin–orbit coupling brings. The real moments on plutonium, and their order, may be quite different, or they may vanish.", "The magnetic order is undecided, since the lowest states are too close to rank with confidence."]}, "run_times": {"this_property": ["HSE06 single point with band energies, 2 runs (22 atoms, 12 k-points, bands at 10 k-points, spin-polarised): 35 to 46 min each on 32 vCPUs (Intel Xeon).", "PBEsol+U single point, 2 runs (22 atoms, 4 k-points, spin-polarised): 35 to 92 s each on 4 vCPUs (Intel Xeon).", "PBEsol+U search for the lowest filling of the orbitals (22 atoms, 4 k-points, spin-polarised, light settings): 2.8 min on 4 vCPUs (Intel Xeon).", "r²SCAN+rVV10 single point with independent-particle optics (22 atoms, 64 k-points, 165 empty bands, k·p interpolation between the k-points, spin-polarised): 48 min on 32 vCPUs (Intel Xeon).", "r²SCAN+rVV10 single point with independent-particle optics (22 atoms, 64 k-points, 1 k-point for the optics, 62 empty bands, spin-polarised): 31 min on 16 vCPUs (Intel Xeon).", "Together these used 77 vCPU-hours."]}}